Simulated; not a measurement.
{"formula": "CaCoIn5", "space_group": "P4/mmm", "property": "magnetic ground state among collinear orders", "method": {"name": "r²SCAN", "program": "dft", "known_error": "On metals of V to Ni other than oxides and halides in our tests, it told rightly whether a magnet has a net moment or is an antiferromagnet in 82 of 96, made strong magnets' net moments 14% too large on average, and gave moments to 13 of 22 that have no magnetic order. Its competing phases and elements may have used one too. Put on one zero, their energies agreed within 0.13 meV per atom in nine of ten, but about one magnetic run in fifty ended in another state."}, "notes": ["The moments are spins alone, and a site's is that within a sphere whose radius is about 0.4 of its atom's shortest bond.", "r²SCAN puts the magnetic metals Cr, Fe and Co too low in energy beside many of their compounds, so one that has been made can seem unstable, most of all where that element is among its competing phases.", "Plain r²SCAN's moments in the antiferromagnetic metals that we tested were about right where the measured ones are large, but 1 to 2 μB too high where those are about 2 μB or less. Plain r²SCAN also gives moments, small or large, to many metals that have no magnetic order."], "caution": "Some of these results are doubtful; see the notes after them.", "structure": {"cell": {"a": 4.585, "c": 7.514}, "sites": [["Ca", "1a", 0, 0, 0], ["Co", "1b", 0, 0, 0.5], ["In", "1c", 0.5, 0.5, 0], ["In", "4i", 0, 0.5, 0.3067]], "relaxed_in": "r²SCAN", "starting_structure": "a calculated one from the Alexandria database"}, "values": {"magnetic_order": "antiferromagnetic", "kind_of_order_is_decided_in_this_method": true, "net_moment_μB_per_formula_unit": 0.0, "site_moments_μB": {"Ca": [0.03, -0.03], "Co": [1.05, -1.05]}, "list_of_orders": [{"order": "the ground state's order (spins opposed in all of the Co–Co pairs at 4.56 Å and none at 7.54 Å)", "energy_meV_per_magnetic_atom": -38}, {"order": "spins opposed in all of the Co–Co pairs at 4.56 Å and all at 7.54 Å", "energy_meV_per_magnetic_atom": -16.5}, {"order": "parallel spins (0.5 μB on Co)", "energy_meV_per_magnetic_atom": -6.1}, {"order": "spins opposed in half of the Co–Co pairs at 4.56 Å and all at 7.54 Å (0.6 μB on Co)", "energy_meV_per_magnetic_atom": -3.2}, {"order": "no moments", "energy_meV_per_magnetic_atom": 0}]}, "ground_state": {"method": "r²SCAN", "program": "dft", "energy_above_hull_meV_per_atom": 31}, "notes_on_the_results": {"notes": ["By their coarse meshes of k-points, the list's energies can be several meV off.", "Spins are opposed in all of the Co–Co pairs at 4.58 Å and in none at 6.48 Å. The spins form alternating (110) layers, 3.2 Å apart. Only some starts reach its moments, and DFT often gives such a metal moments that the real one lacks, so this one's may not be real.", "This is the lowest state found from eight collinear starts. The list's distances and energies, per Co, are from rougher runs with fewer k-points, on the structure relaxed from parallel spins. With the full k-points, and relaxed only where that promised a gain, this state lies 28 meV per Co below parallel spins. The list leaves out further states, from −1.9 up."]}}